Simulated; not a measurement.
{"formula": "Na2BaSi2O6", "space_group": "P2_1", "property": "phonon spectrum", "method": {"name": "harmonic phonons by finite displacements in r²SCAN", "program": "The DFT code for the forces and phonopy 4.13 for the interpolation, with our own scripts for the force constants and sums", "known_error": "In our tests of r²SCAN on insulators without moments, the highest optical frequency at Γ, without any longitudinal shift, was typically 1.3% from the measured one (91 crystals) and the entropy at 298 K 1.2% (62), with nine in ten within about 6 and 4%, but one soft polar mode was 30% too low."}, "notes": ["The force constants are from frozen waves at 8 distinct wavevectors, on a superlattice that is at least 9 Å across.", "The LO–TO splitting is from Born charges and ε∞ found by perturbation theory with r²SCAN.", "The optical frequencies at Γ are without the shift of the longitudinal modes.", "On a superlattice under 10 Å across the displacements may be off by 5% or more, since it has few of the long waves on which they rest.", "The sums over the modes are given whether or not the crystal survives to each temperature, and leave out anharmonicity and thermal expansion.", "An instability between the calculated wavevectors could be missed, as could a weak one to a uniform strain.", "The Debye temperature is that of a Debye spectrum with the same mean frequency, and can lie far from the usual one, which rests on the sound waves.", "The dispersion's lines are in the reciprocal axes of the conventional cell, and run from Γ up to the wave that doubles the primitive cell. A point with * is interpolated, which is least sure for the lowest branches, and can make a real mode imaginary. At ζ = 0 the longitudinal modes have their shift for that direction. On a superlattice under 10 Å across, a low mode with * can be off by half or more, as one was in our test of HfVGe.", "Wavevectors q are in the reciprocal axes of the conventional cell.", "The remaining notes are on the crystal's structure and ground state.", "The gap in r²SCAN is typically 20 to 30% too narrow, by our tests."], "values": {"has_imaginary_modes": false, "highest_frequency_cm-1": 1099, "optical_frequencies_at_gamma_cm-1": [53, 69, 73, 85, 98, 100, 108, 117, 128, 136, 141, 145, 149, 154, 155, 172, 172, 179, 182, 183, 199, 205, 227, 229, 237, 241, 252, 261, 272, 284, 292, 298, 302, 360, 361, 382, 391, 396, 404, 440, 461, 472, 473, 515, 520, 538, 547, 626, 627, 736, 742, 886, 893, 896, 897, 958, 961, 983, 988, 990, 1003, 1039, 1057], "highest_longitudinal_frequency_at_gamma_cm-1": 1099, "frequencies_at_zone_boundary_cm-1": {"q = (0, 0, 1/2)": [32, 33, 45, 51, 65, 84, 89, 92, 96, 104, 121, 122, 133, 136, 145, 151, 151, 161, 163, 172, 179, 189, 198, 203, 214, 227, 236, 240, 243, 244, 271, 276, 286, 296, 301, 302, 363, 364, 388, 392, 395, 399, 455, 467, 471, 473, 514, 521, 546, 548, 625, 629, 743, 744, 893, 894, 898, 898, 959, 960, 984, 990, 1004, 1010, 1057, 1091], "q = (1/2, 0, 0)": [48, 54, 68, 74, 77, 79, 85, 103, 103, 112, 114, 124, 131, 132, 144, 152, 169, 169, 177, 180, 187, 196, 207, 208, 219, 222, 230, 241, 247, 256, 261, 263, 286, 291, 301, 308, 358, 366, 382, 388, 395, 400, 442, 462, 472, 477, 515, 515, 539, 544, 627, 630, 737, 741, 883, 887, 896, 896, 970, 973, 985, 993, 1009, 1028, 1049, 1072], "q = (1/2, 0, 1/2)": [49, 64, 65, 66, 74, 85, 87, 96, 100, 106, 116, 126, 128, 132, 150, 161, 165, 175, 180, 182, 188, 191, 207, 213, 213, 223, 230, 236, 245, 248, 262, 265, 285, 292, 301, 310, 359, 367, 383, 386, 397, 399, 452, 455, 472, 477, 510, 523, 538, 544, 627, 630, 736, 741, 883, 888, 896, 896, 969, 972, 986, 990, 1011, 1028, 1046, 1075], "q = (0, 1/2, 1/2)": [59, 59, 82, 82, 96, 96, 105, 105, 116, 116, 127, 127, 138, 138, 147, 147, 158, 158, 174, 174, 182, 182, 199, 199, 232, 232, 241, 241, 250, 250, 274, 274, 297, 297, 320, 320, 342, 342, 409, 409, 417, 417, 451, 451, 457, 457, 497, 497, 511, 511, 701, 701, 703, 703, 919, 919, 942, 942, 964, 964, 977, 977, 994, 994, 1024, 1024], "q = (1/2, 1/2, 1/2)": [61, 61, 89, 89, 95, 95, 119, 119, 129, 129, 136, 136, 139, 139, 147, 147, 162, 162, 177, 177, 187, 187, 202, 202, 219, 219, 233, 233, 264, 264, 281, 281, 292, 292, 327, 327, 340, 340, 403, 403, 412, 412, 442, 442, 464, 464, 505, 505, 508, 508, 695, 695, 700, 700, 926, 926, 935, 935, 963, 963, 972, 972, 1008, 1008, 1026, 1026], "q = (0, 1/2, 0)": [62, 62, 85, 85, 95, 95, 106, 106, 114, 114, 128, 128, 134, 134, 143, 143, 161, 161, 170, 170, 182, 182, 207, 207, 232, 232, 240, 240, 248, 248, 276, 276, 298, 298, 317, 317, 342, 342, 408, 408, 415, 415, 448, 448, 462, 462, 497, 497, 511, 511, 701, 701, 703, 703, 919, 919, 942, 942, 964, 964, 978, 978, 994, 994, 1023, 1023], "q = (1/2, 1/2, 0)": [65, 65, 89, 89, 95, 95, 117, 117, 126, 126, 132, 132, 139, 139, 151, 151, 159, 159, 179, 179, 185, 185, 204, 204, 223, 223, 233, 233, 270, 270, 275, 275, 289, 289, 327, 327, 340, 340, 403, 403, 412, 412, 449, 449, 459, 459, 504, 504, 508, 508, 695, 695, 700, 700, 926, 926, 935, 935, 963, 963, 972, 972, 1008, 1008, 1026, 1026]}, "dispersion_cm-1": {"(ζ, 0, 0)": {"ζ = 0": [0, 0, 0, 53, 69, 73, 85, 98, 105, 108, 117, 129, 137, 145, 147, 151, 155, 163, 172, 173, 182, 183, 199, 201, 205, 227, 229, 237, 252, 261, 271, 280, 284, 294, 298, 302, 361, 362, 382, 391, 396, 404, 441, 461, 473, 475, 515, 521, 539, 547, 627, 631, 738, 742, 888, 893, 897, 898, 958, 966, 987, 990, 1003, 1020, 1057, 1079], "ζ = 1/4*": [32, 42, 58, 59, 74, 81, 92, 95, 106, 108, 116, 126, 133, 143, 145, 153, 158, 169, 172, 178, 184, 189, 195, 205, 219, 223, 228, 237, 249, 259, 267, 272, 284, 294, 298, 307, 359, 365, 382, 389, 397, 402, 441, 462, 472, 476, 515, 518, 539, 546, 627, 630, 738, 742, 885, 891, 897, 898, 964, 969, 986, 996, 1009, 1020, 1050, 1076], "ζ = 1/2": [48, 54, 68, 74, 77, 79, 85, 103, 103, 112, 114, 124, 131, 132, 144, 152, 169, 169, 177, 180, 187, 196, 207, 208, 219, 222, 230, 241, 247, 256, 261, 263, 286, 291, 301, 308, 358, 366, 382, 388, 395, 400, 442, 462, 472, 477, 515, 515, 539, 544, 627, 630, 737, 741, 883, 887, 896, 896, 970, 973, 985, 993, 1009, 1028, 1049, 1072]}, "(0, ζ, 0)": {"ζ = 0": [0, 0, 0, 53, 69, 73, 95, 100, 100, 109, 117, 128, 137, 141, 145, 149, 154, 155, 172, 179, 182, 182, 186, 199, 222, 227, 237, 238, 241, 252, 263, 272, 285, 292, 300, 302, 360, 361, 391, 394, 397, 403, 440, 462, 472, 504, 520, 538, 538, 547, 626, 639, 736, 742, 886, 895, 896, 950, 961, 983, 983, 988, 990, 1004, 1039, 1057], "ζ = 1/4*": [42, 59, 60, 70, 85, 88, 95, 102, 110, 111, 121, 129, 132, 140, 145, 150, 159, 159, 170, 176, 185, 189, 194, 209, 217, 225, 233, 240, 244, 256, 263, 265, 297, 297, 306, 311, 344, 347, 398, 402, 408, 410, 456, 462, 465, 486, 506, 508, 521, 532, 651, 662, 731, 737, 900, 911, 921, 946, 959, 979, 980, 988, 989, 1000, 1032, 1034], "ζ = 1/2": [62, 62, 85, 85, 95, 95, 106, 106, 114, 114, 128, 128, 134, 134, 143, 143, 161, 161, 170, 170, 182, 182, 207, 207, 232, 232, 240, 240, 248, 248, 276, 276, 298, 298, 317, 317, 342, 342, 408, 408, 415, 415, 448, 448, 462, 462, 497, 497, 511, 511, 701, 701, 703, 703, 919, 919, 942, 942, 964, 964, 978, 978, 994, 994, 1023, 1023]}, "(0, 0, ζ)": {"ζ = 0": [0, 0, 0, 54, 69, 74, 85, 98, 101, 108, 117, 129, 137, 145, 146, 149, 154, 155, 172, 172, 182, 183, 199, 205, 207, 228, 229, 237, 244, 256, 261, 283, 284, 297, 298, 302, 361, 366, 382, 391, 396, 404, 461, 461, 472, 473, 515, 520, 547, 548, 627, 627, 742, 744, 893, 894, 897, 898, 958, 961, 984, 990, 1003, 1012, 1057, 1091], "ζ = 1/4*": [17, 25, 40, 47, 65, 76, 88, 96, 102, 107, 116, 127, 136, 140, 146, 148, 153, 159, 167, 172, 180, 187, 198, 203, 211, 227, 233, 238, 244, 248, 267, 279, 285, 297, 300, 302, 362, 365, 385, 391, 396, 402, 457, 465, 472, 473, 514, 521, 547, 548, 625, 629, 742, 744, 893, 894, 897, 898, 958, 961, 984, 990, 1003, 1011, 1057, 1091], "ζ = 1/2": [32, 33, 45, 51, 65, 84, 89, 92, 96, 104, 121, 122, 133, 136, 145, 151, 151, 161, 163, 172, 179, 189, 198, 203, 214, 227, 236, 240, 243, 244, 271, 276, 286, 296, 301, 302, 363, 364, 388, 392, 395, 399, 455, 467, 471, 473, 514, 521, 546, 548, 625, 629, 743, 744, 893, 894, 898, 898, 959, 960, 984, 990, 1004, 1010, 1057, 1091]}}, "density_of_states": {"bin_width_cm-1": 100, "percent_of_modes": [10, 24, 16, 9, 11, 5, 3, 3, 2, 11, 5]}, "mean_frequency_cm-1": 408, "mean_frequency_by_element_cm-1": {"Na": 193, "Ba": 97, "Si": 588, "O": 472}, "debye_temperature_of_the_mean_frequency_K": 783, "widest_gap_cm-1": 137, "branch_groups": [{"branches": 36, "range_cm-1": [0, 327], "kinetic_energy_percent": {"O": 42, "Na": 32, "Ba": 17}}, {"branches": 2, "range_cm-1": [336, 367], "kinetic_energy_percent": {"O": 85, "Si": 10}}, {"branches": 4, "range_cm-1": [380, 418], "kinetic_energy_percent": {"O": 81, "Si": 16}}, {"branches": 8, "range_cm-1": [439, 549], "kinetic_energy_percent": {"O": 73, "Si": 26}}, {"branches": 4, "range_cm-1": [625, 746], "kinetic_energy_percent": {"O": 57, "Si": 43}}, {"branches": 4, "range_cm-1": [883, 950], "kinetic_energy_percent": {"O": 72, "Si": 28}}, {"branches": 8, "range_cm-1": [958, 1099], "kinetic_energy_percent": {"O": 64, "Si": 36}}], "zero_point_energy_meV_per_atom": 75.9, "vibrational_free_energy_meV_per_atom": {"50 K": 76, "100 K": 74, "200 K": 63, "298 K": 45, "600 K": -43, "1000 K": -214}, "vibrational_entropy_J_per_K_mol_atoms": {"50 K": 1.8, "100 K": 5.9, "200 K": 14.0, "298 K": 20.6, "600 K": 34.8, "1000 K": 46.7}, "isochoric_heat_capacity_J_per_K_mol_atoms": {"50 K": 3.7, "100 K": 8.7, "200 K": 14.7, "298 K": 17.9, "600 K": 22.3, "1000 K": 23.9}, "isochoric_specific_heat_at_298_K_J_per_g_K": 0.589, "mean_on_site_force_constant_N_per_m": {"Na": 57, "Ba": 96, "Si": 751, "O": 297}, "rms_displacement_along_one_axis_at_298_K_Å": {"Na": 0.122, "Ba": 0.097, "Si": 0.083, "O": 0.11}, "rms_displacement_along_one_axis_at_0_K_Å": {"Na": 0.066, "Ba": 0.039, "Si": 0.044, "O": 0.062}, "rms_displacement_by_axis_at_298_K_Å": {"Na": {"a": 0.137, "b": 0.109, "c": 0.118}, "Ba": {"a": 0.103, "b": 0.099, "c": 0.088}, "Si": {"a": 0.089, "b": 0.076, "c": 0.082}, "O": {"a": 0.116, "b": 0.103, "c": 0.109}}}, "structure": {"cell": {"a": 5.708, "b": 4.77, "c": 11.366, "beta": 91.47}, "sites": [["Na", "2a", 0.1818, -0.0022, 0.4851], ["Na", "2a", 0.3006, 0.5, 0.3211], ["Ba", "2a", 0.2518, 1.0121, 0.0971], ["Si", "2a", 0.2206, 0.9488, 0.8042], ["Si", "2a", 0.3218, 0.4567, 0.652], ["O", "2a", 0.0128, 0.5282, 0.1276], ["O", "2a", 0.1739, 0.6247, 0.7549], ["O", "2a", 0.2248, 0.5182, 0.5214], ["O", "2a", 0.2532, 0.1224, 0.679], ["O", "2a", 0.4024, 0.002, 0.3221], ["O", "2a", 0.4572, 0.9756, 0.8826]], "relaxed_in": "r²SCAN", "starting_structure": "a measured one from the Crystallography Open Database"}, "ground_state": {"method": "r²SCAN", "program": "dft", "energy_above_hull_meV_per_atom": 8, "magnetic_order": "none"}, "notes_on_the_results": {"notes": ["The zone's boundary is listed only where a wave doubles the cell. The softest mode there has 71% of its kinetic energy on Ba and 20% on O, and moves the atoms mostly along a."]}, "run_times": {"this_property": ["r²SCAN single point, 69 runs (22 atoms, 32 k-points): 15 to 28 s each on 4 vCPUs (AMD EPYC), summing to 23 min.", "r²SCAN single point, 234 runs (44 atoms, 16 k-points): 9 to 20 s each on 16 vCPUs, summing to 52 min.", "r²SCAN DFPT permittivity and Born charges with their ground state (22 atoms, 32 k-points, further k-points of its own for the field's response): 4 s on one H100 GPU.", "phonopy, phonon spectrum and thermal properties from given force constants (22 atoms): 5 s on 4 vCPUs (AMD EPYC).", "phonopy, phonon density of states from given force constants (22 atoms): 3 s on 4 vCPUs (AMD EPYC).", "phonopy, phonon dispersion from given force constants (22 atoms): 2 s on 4 vCPUs (AMD EPYC).", "Together these used 15 vCPU-hours and 4 s of an H100."]}}